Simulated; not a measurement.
{"formula": "Li2Cr5(PO4)4", "space_group": "P-1", "property": "relaxed structure and formation energy", "method": {"name": "r²SCAN+U (U = 1 eV on Cr)", "program": "dft", "known_error": "On oxides and halides with a U in our tests, it missed measured formation enthalpies by 0.03 eV per atom and volumes by 1% on average. Its competing phases and elements may have used any of our builds. Put on one zero, their energies agreed within 0.13 meV per atom in nine of ten, but about one magnetic run in fifty ended in another state."}, "notes": ["The hull is built from a list of measured and predicted phases of these elements, in the same method. Most of those were relaxed by a learned potential and then loosely by DFT, which in a few left the potential's cell as it was.", "The energies of the metals with a U, and of O₂, F₂ and Cl₂, each have a shift that is fitted to measured formation enthalpies.", "A label such as Cr1 counts that element's sites, in the structure's order.", "The formation energy is relative to bcc Li, Cr's fitted energy, black P (measured enthalpies usually start from red P or else from white P, which lies higher) and O₂'s fitted energy.", "Our list of phases has no other structure of this formula, so none was compared.", "Its gap is called direct or indirect in the zone of the magnetic cell, which is twice as large as the crystal's primitive cell and folds its bands.", "In our tests on oxides, the gap in r²SCAN with a U missed measured ones by 0.5 eV on average, and was about as often too wide as too narrow.", "r²SCAN+U can choose the wrong magnetic order, or give one to a crystal that really has none."], "caution": "Some of these results are doubtful; see the notes after them.", "values": {"formation_energy_eV_per_atom": -2.334, "energy_above_hull_meV_per_atom": 63, "band_gap_eV": 2.24, "gap_is_direct": true, "least_direct_gap_eV": 2.24, "density_g_per_cm3": 3.35, "volume_Å3_per_atom": 12.02, "magnetic_order": "antiferromagnetic", "kind_of_order_is_decided_in_this_method": true, "net_moment_μB_per_formula_unit": 0.0, "dimensions_of_bonding": 3, "is_polar": false, "nearest_neighbours_Å": {"P–O": 1.51, "Li–O": 1.94, "Cr–O": 2.0}, "neighbours": {"Li": "4 O (3 at 1.94 to 1.98 and 1 at 2.70 Å) [LiO₄, with angles of 62 to 163°; 2 more O at 2.96 to 3.03 Å]", "Cr1": "6 O (4 at 2.05 and 2 at 2.52 Å) [CrO₆ octahedron, uneven bonds, angles 72 to 108°]", "Cr2": "5 O at 2.03 to 2.22 Å [distorted CrO₅ trigonal bipyramid]", "Cr3": "4 O (1 at 2.00, 2 at 2.03 and 1 at 2.05 Å) [CrO₄, with angles of 90 to 159°]", "P1 and P2": "4 O at 1.51 to 1.57 Å", "O1": "1 P at 1.57 Å, 2 Cr at 2.03 and 2.05 Å and 1 Li at 2.70 Å", "O2, O4 and O5": "1 P at 1.54 to 1.55 Å, 1 Li at 1.94 to 1.98 Å and 1 Cr at 2.00 to 2.05 Å", "O3 and O7": "1 P at 1.55 to 1.56 Å and 2 Cr at 2.03 to 2.22 Å", "O6": "1 P at 1.51 Å and 1 Cr at 2.06 Å (P–O–Cr 133°)", "O8": "1 P at 1.53 Å and 2 Cr at 2.07 and 2.52 Å"}, "shortest_distances_of_other_pairs_Å": {"Li–P": 2.84, "Cr–Cr": 3.1, "Li–Cr": 3.15}, "lowest_mixture_of_other_formulas": [{"formula": "LiCrP2O7", "space_group": "P2_1", "share_of_atoms": 0.407, "formation_energy_eV_per_atom": -2.537, "structure_is_from": "the Materials Project"}, {"formula": "Cr2O3", "space_group": "R-3c", "share_of_atoms": 0.309, "formation_energy_eV_per_atom": -2.375, "structure_is_from": "the Materials Project"}, {"formula": "Li3Cr2(PO4)3", "space_group": "R-3", "share_of_atoms": 0.247, "formation_energy_eV_per_atom": -2.554, "structure_is_from": "the Materials Project"}, {"formula": "P", "share_of_atoms": 0.037}], "energy_above_that_mixture_meV_per_atom": 63}, "structure": {"cell": {"a": 5.346, "b": 7.975, "c": 8.72, "alpha": 62.96, "beta": 84.32, "gamma": 78.53}, "sites": [["Li", "2i", 0.3442, 0.2517, 0.6892], ["Cr", "1a", 0, 0, 0], ["Cr", "2i", 0.188, 0.778, 0.7846], ["Cr", "2i", 0.2868, 0.4549, 0.2854], ["P", "2i", 0.1235, 0.7841, 0.412], ["P", "2i", 0.3327, 0.3081, 0.9966], ["O", "2i", 0.0171, 0.9664, 0.2459], ["O", "2i", 0.1065, 0.3171, 0.507], ["O", "2i", 0.1761, 0.3347, 0.1454], ["O", "2i", 0.1793, 0.2325, 0.9083], ["O", "2i", 0.3301, 0.6611, 0.3507], ["O", "2i", 0.2445, 0.8377, 0.5288], ["O", "2i", 0.3851, 0.5068, 0.8551], ["O", "2i", 0.4108, 0.822, 0.939]], "relaxed_in": "r²SCAN+U (U = 1 eV on Cr)", "before_relaxation": {"source": "a calculated one from the Materials Project", "space_group": "P-1", "cell": {"a": 5.467, "b": 8.076, "c": 8.534, "alpha": 65.06, "beta": 88.6, "gamma": 78.69}, "sites": [["Li", "2i", 0.3582, 0.093, 0.7255], ["Cr", "1a", 0, 0, 0], ["Cr", "2i", 0.1218, 0.7512, 0.7827], ["Cr", "2i", 0.3352, 0.4181, 0.3177], ["P", "2i", 0.1282, 0.7914, 0.4201], ["P", "2i", 0.3596, 0.2992, 0.9804], ["O", "2i", 0.0523, 0.9798, 0.2505], ["O", "2i", 0.1239, 0.257, 0.5041], ["O", "2i", 0.2116, 0.3332, 0.1274], ["O", "2i", 0.2293, 0.1932, 0.9049], ["O", "2i", 0.2872, 0.6462, 0.3696], ["O", "2i", 0.2893, 0.8319, 0.5425], ["O", "2i", 0.3656, 0.4963, 0.8324], ["O", "2i", 0.3745, 0.8105, 0.9435]]}}, "notes_on_the_results": {"notes": ["DFT reaches this structure both by itself and after a learned potential has taken the relaxation's first steps. No distortion of lower symmetry was looked for, except any that an order of spins or orbitals brings, so the crystal may be unstable against one.", "The crystal's relaxation moved far from the starting structure.", "Through its 4 O, Li shares edges with 1 Cr and 1 P, and corners with 3 Cr and 2 P. Through its 6 O, Cr1 shares edges with 2 Li and 2 Cr, and corners with 6 P. Through its 5 O, Cr2 shares an edge with 1 Cr, and corners with 1 Li, 2 Cr (Cr–O–Cr 104 to 119°) and 5 P. Through its 4 O, Cr3 shares corners with 2 Li, 2 Cr (Cr–O–Cr 104 to 119°) and 4 P. Through its 4 O, P1 shares an edge with 1 Li, and corners with 1 Li and 5 Cr. Through its 4 O, P2 shares corners with 1 Li and 7 Cr.", "Occupations of the d shells' natural orbitals, out of 1 for each spin, with U = 1 eV on Cr: Cr1, majority 0.99 × 3, 0.96, 0.21 and minority 0.16, 0.07, 0.05, 0.04, 0.03; Cr2, majority 0.99 × 2, 0.97 × 2, 0.20 and minority 0.15, 0.07, 0.05 × 2, 0.04; Cr3, majority 0.99 × 2, 0.98, 0.95, 0.21 and minority 0.16, 0.06, 0.05, 0.04 × 2.", "The electrons with a U may settle in several states, and this is the lowest that a search found in this cell."]}, "run_times": {"relaxation_and_ground_state": ["The learned potential PET-OMat, first guess at the structure, which DFT may not use (27 atoms): 18 s on 4 vCPUs (AMD EPYC).", "r²SCAN+U single point, 53 runs (spin-polarised): from 10 s (27 atoms, 36 k-points) to 2.4 min (54 atoms, 70 k-points) on 16 vCPUs (Intel Xeon), summing to 24 min.", "r²SCAN+U search for the lowest filling of the orbitals, 2 runs (27 atoms, 12 k-points, spin-polarised, light settings): 1.9 to 3.4 min each on 4 vCPUs (Intel Xeon).", "r²SCAN+U search for the lowest filling of the orbitals (54 atoms, 6 k-points, spin-polarised, light settings): 23 s on 16 vCPUs (Intel Xeon).", "r²SCAN+U relaxation, 4 runs (spin-polarised): from 42 s (27 atoms, 36 k-points, 8 steps) to 64 s (27 atoms, 24 k-points, 11 steps) on 16 vCPUs (Intel Xeon), summing to 3.5 min.", "r²SCAN+U single point with band energies, 2 runs (54 atoms, 70 k-points, spin-polarised): 2.4 min (bands at 71 k-points) and 2.4 min (bands at 54 k-points) on 16 vCPUs (Intel Xeon).", "Together these used 9.2 vCPU-hours."]}}